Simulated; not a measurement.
{"material": "GaN with Ca on 8.33% of the cation sites and Si on 8.33% of the cation sites, stress-free", "series": ["Wurtzites with 4 Ca on cation sites and 4 Si on cation sites, in a cell of 48 formula units, stress-free: the host changes", "GaN with 4 X on cation sites and 4 Si on cation sites, in a cell of 48 formula units, stress-free: the element X changes", "GaN with 4 Ca on cation sites and 4 X on cation sites, in a cell of 48 formula units, stress-free: the element X changes", "GaN with n Ca on cation sites and n Si on cation sites, in a cell of 48 formula units, stress-free: the number n changes"], "method": "Plane-wave PAW DFT in our DFT code, with static nuclei, in a neutral periodic cell of 48 formula units, Ga40Ca4Si4N48. Structures were searched with the learned potential PET-MAD, which also proposed the steps, and relaxed on r²SCAN+rVV10's forces at the k-point (¼, ¼, ¼). Values in r²SCAN, PBEsol and LDA are each relaxed again in that functional, on its own lattice, and HSE06's are single points on the r²SCAN+rVV10 structures. Energies, gaps and charges are taken on four k-points that include Γ, after a search for lower electronic states, which also tries spin in the main method, and in the others if the gap is narrow. A gap is between the last filled and the first empty level there, a defect's included. The smooth cutoff is centred at 570 eV, or 510 eV in HSE06. The cell's size and c/a are free, and it keeps its hexagonal shape. The cations are in one fixed quasi-random arrangement. Coordinations are Hoppe's effective ones, with their weighted bond lengths. The dopants' and vacancies' sites aren't searched again in the reversed state, so it can differ in energy. Uniform reversal is a climbing elastic band on which the columns of atoms along c are held in step. The atoms are otherwise free. A barrier is its top over the starting state. That top wasn't tested for a second unstable direction, so a lower way may lie beside it. The polarisation is half the charge that a reversal moves along c, by Berry phases. Those phases, and the images' and the reversed state's energies, are at (¼, ¼, ¼). The steepest slope is the field along c at which the band's own path would run downhill throughout. Nothing is relaxed in a field, so it only estimates the intrinsic coercive field. Real films switch by nuclei and moving walls, at lower fields. The free path holds no atoms, and its barrier depends on the cell's size. It was searched with PET-MAD, on which its way between the saddles rests. The other methods have only the saddle that is highest in the main one.", "known_errors": ["The checks against measurements give mean differences, for r²SCAN+rVV10 unless another method is named. Our marks were set beforehand. A value's is in brackets, and changes between compositions or stresses have to be within 50% of their size, with 80% going the right way.", "The polarisation, against the remanent one of AlScN, AlBN, AlYN, AlGdN, GaScN and ZnMgO films: 7% off on 15 values (mark 10%); the changes are 37% off; 6 of 6 go the right way. This met our marks.", "The steepest slope of a uniform reversal's energy against its polarisation, in stress-free cells, against alloy films' coercive fields: 4.0 times as large on 9 values (mark 50%). This missed our marks. In clamped AlScN it's 6 times. Films switch by nuclei and moving walls.", "That slope's relative changes, against those of coercive fields: the changes are 39% off; 12 of 14 go the right way. This met our marks.", "Barriers have no measured values. Other dopants weren't checked, nor the effects of vacancies.", "VASP's r²SCAN+rVV10 differs by 1% on 6 barriers (of 228 meV per formula unit on average).", "In undoped crystals, on 24 barriers (of 409 meV per formula unit on average), the differences from the RPA are 3% for r²SCAN+rVV10, 4% for r²SCAN, 8% for PBEsol, 4% for LDA and 2% for HSE06.", "The free path is searched twice, the second time harder, and the lower sound one is kept. ", "Our DFT code warns that the Berry phases' mesh is coarse, but 2×2×4 k-points changed 7 polarisations by 0.2% at most.", "Another quasi-random arrangement of the dopants changed 12 uniform barriers by 4% on average, and 19 meV per formula unit at most."], "starting_state": {"r²SCAN+rVV10": {"a_A": 3.201, "c_A": 5.211, "c_over_a": 1.628, "mean_u": 0.3769, "least_and_most_buckling_of_a_column_A": [0.47, 0.77], "volume_per_cation_site_A3": 23.12, "by_element": {"Ga": {"coordination": 3.9, "bond_A": 1.944, "bader_charge_e": 1.66}, "Ca": {"coordination": 4.0, "bond_A": 2.232, "bader_charge_e": 1.44}, "Si": {"coordination": 3.9, "bond_A": 1.79, "bader_charge_e": 3.12}, "N": {"coordination": 3.7, "bond_A": 1.928, "bader_charge_e": -1.76}}}, "gap_eV": {"r²SCAN+rVV10": 2.02, "HSE06": 2.94}}, "uniform_reversal": {"by the layered hexagonal structure": {"motion": "Each buckled layer flattens, and buckles the other way.", "barrier_meV_per_formula_unit": {"r²SCAN+rVV10": 429.0, "r²SCAN": 438.0, "PBEsol": 397.4, "LDA": 409.1, "HSE06": 435.8}, "polarisation_uC_per_cm2": {"r²SCAN+rVV10": 132.5, "r²SCAN": 131.8, "PBEsol": 132.1, "LDA": 134.8}, "steepest_slope_as_a_field_there_and_back_MV_per_cm": {"r²SCAN+rVV10": [42.8, 44.5], "r²SCAN": [43.3, 45.1], "PBEsol": [40.3, 42.0], "LDA": [41.5, 43.1]}, "reversed_state's_energy_meV_per_formula_unit": {"r²SCAN+rVV10": 0.4, "r²SCAN": 0.5, "PBEsol": 0.7, "LDA": 0.6}, "r²SCAN+rVV10": {"anions'_mean_travel_against_the_cations_A": 1.284, "effective_charge_of_an_anion_over_that_travel_e": -2.98, "images": {"charge_switched_uC_per_cm2": [0.0, 5.5, 15.1, 31.3, 57.1, 92.2, 132.3, 176.0, 211.3, 235.9, 251.0, 259.9, 265.1], "energy_meV_per_formula_unit": [0.0, 20.8, 80.0, 173.5, 289.5, 390.6, 429.5, 384.8, 281.3, 168.6, 78.2, 20.6, 0.4], "largest_force_left_eV_per_A": 0.03}}, "top": {"r²SCAN+rVV10": {"a_A": 3.361, "c_A": 4.573, "c_over_a": 1.361, "mean_u": 0.5004, "least_and_most_buckling_of_a_column_A": [-0.01, 0.02], "volume_per_cation_site_A3": 22.36, "by_element": {"Ga": {"coordination": 3.8, "bond_A": 1.968, "bader_charge_e": 1.69}, "Ca": {"coordination": 4.6, "bond_A": 2.241, "bader_charge_e": 1.42}, "Si": {"coordination": 4.3, "bond_A": 1.854, "bader_charge_e": 3.11}, "N": {"coordination": 3.7, "bond_A": 1.96, "bader_charge_e": -1.78}}}, "gap_eV": {"r²SCAN+rVV10": 1.85, "HSE06": 2.67}}}}, "lowest_free_path_found": {"search": "PET-MAD relaxed 10 paths, towards 1 reversed state. The one that was kept, by its r²SCAN+rVV10 top, began as the route by the layered hexagonal structure, taken by single columns. It has 19 high summits in PET-MAD, of which r²SCAN+rVV10 refined 1.", "barrier_meV_per_formula_unit": {"r²SCAN+rVV10": 96.3, "r²SCAN": 91.3, "PBEsol": 90.1, "LDA": 96.1, "HSE06": 88.3}, "r²SCAN+rVV10": {"barrier_eV_per_cell": 4.62, "barrier_over_the_lowest_uniform_one": 0.22, "columns_at_the_top": {"under a fifth of the way": 13, "on their way": 1, "over four fifths of the way": 10}}, "top": {"r²SCAN+rVV10": {"a_A": 3.215, "c_A": 5.272, "c_over_a": 1.64, "mean_u": 0.4828, "least_and_most_buckling_of_a_column_A": [-0.75, 0.78], "volume_per_cation_site_A3": 23.59, "by_element": {"Ga": {"coordination": 3.8, "bond_A": 1.941, "bader_charge_e": 1.66}, "Ca": {"coordination": 4.0, "bond_A": 2.242, "bader_charge_e": 1.45}, "Si": {"coordination": 3.9, "bond_A": 1.786, "bader_charge_e": 3.13}, "N": {"coordination": 3.6, "bond_A": 1.924, "bader_charge_e": -1.76}}}, "gap_eV": {"r²SCAN+rVV10": 2.01, "HSE06": 2.92}}}, "changes": {"from": "GaN, stress-free", "the barrier to uniform reversal by the layered hexagonal structure, in meV per formula unit": {"r²SCAN+rVV10": -61.2, "r²SCAN": -57.4, "PBEsol": -70.7, "LDA": -77.9, "HSE06": -53.9, "methods_agree_on_the_sign": "yes"}, "the barrier on the lowest free path found, in meV per formula unit": {"r²SCAN+rVV10": -29.9, "r²SCAN": -28.7, "PBEsol": -28.4, "LDA": -30.5, "HSE06": -28.1, "methods_agree_on_the_sign": "yes"}, "the polarisation that reverses by the layered hexagonal structure, in μC/cm²": {"r²SCAN+rVV10": -1.7, "r²SCAN": -1.7, "PBEsol": -1.6, "LDA": -1.8, "methods_agree_on_the_sign": "yes"}}, "r²SCAN+rVV10_structure_at_the_top_by_the_layered_hexagonal_structure": {"cell_A": [[10.082, 0.0, 0.0], [0.0, 11.641, 0.0], [0.0, 0.0, 9.147]], "fractional_positions": {"Ga": "0.0041 0.9993 0.9774; 0.1666 0.2466 0.9724; 0.9977 0.1702 0.2185; 0.1662 0.4169 0.2177; 0.9950 0.9998 0.4609; 0.1633 0.2558 0.4648; 0.9959 0.1681 0.7189; 0.1585 0.4093 0.7167; 0.0026 0.4995 0.9736; 0.1658 0.7511 0.9696; 0.0020 0.6619 0.2208; 0.1683 0.9147 0.2264; 0.9989 0.4996 0.4637; 0.1614 0.7447 0.4727; 0.9967 0.6656 0.7190; 0.1585 0.9201 0.7138; 0.3295 0.9963 0.9760; 0.4942 0.2543 0.9646; 0.3330 0.1698 0.2256; 0.4973 0.4217 0.2188; 0.4986 0.2561 0.4732; 0.3299 0.1608 0.7138; 0.3284 0.4986 0.9509; 0.5000 0.7420 0.9743; 0.5007 0.9170 0.2200; 0.5082 0.7410 0.4663; 0.5070 0.9176 0.7187; 0.8346 0.2574 0.9715; 0.6638 0.1752 0.2138; 0.6713 0.9997 0.4629; 0.8303 0.2506 0.4644; 0.6678 0.1655 0.7230; 0.8395 0.4187 0.7186; 0.6690 0.5017 0.9656; 0.8395 0.7461 0.9792; 0.8314 0.9178 0.2123; 0.6678 0.5013 0.4724; 0.8350 0.7526 0.4588; 0.6832 0.6746 0.7198; 0.8377 0.9175 0.7254", "Ca": "0.3363 0.9984 0.4675; 0.5055 0.4160 0.7196; 0.3341 0.6754 0.7211; 0.6643 0.0024 0.9721", "Si": "0.3353 0.6578 0.2230; 0.3278 0.5001 0.4790; 0.8333 0.4191 0.2197; 0.6681 0.6588 0.2199", "N": "0.9981 0.0022 0.2198; 0.1653 0.2520 0.2149; 0.9980 0.1697 0.4621; 0.1705 0.4244 0.4561; 0.9979 0.0062 0.7187; 0.1607 0.2469 0.7224; 0.9959 0.1679 0.9754; 0.1675 0.4161 0.9742; 0.9892 0.4916 0.2210; 0.1837 0.7383 0.2215; 0.9969 0.6627 0.4544; 0.1471 0.9045 0.4581; 0.0001 0.4997 0.7171; 0.1442 0.7597 0.7223; 0.0038 0.6622 0.9856; 0.1645 0.9143 0.9826; 0.3321 0.0044 0.2114; 0.4966 0.2566 0.2221; 0.3294 0.1874 0.4727; 0.4913 0.4303 0.4578; 0.3328 0.9913 0.7317; 0.4986 0.2309 0.7172; 0.3323 0.1662 0.9676; 0.4954 0.4248 0.9818; 0.3284 0.5070 0.2438; 0.4994 0.7182 0.2222; 0.3333 0.6563 0.4533; 0.5210 0.8992 0.4465; 0.3108 0.4918 0.6859; 0.5286 0.7565 0.7211; 0.3305 0.6588 0.9919; 0.4817 0.8995 0.9925; 0.6698 0.0074 0.2283; 0.8325 0.2663 0.2205; 0.6651 0.1708 0.4633; 0.8316 0.4175 0.4442; 0.6716 0.0007 0.7069; 0.8327 0.2564 0.7164; 0.6664 0.1920 0.9723; 0.8359 0.4222 0.9942; 0.6800 0.5015 0.2182; 0.8221 0.7436 0.2204; 0.6736 0.6617 0.4363; 0.8347 0.9154 0.4656; 0.6923 0.5150 0.7218; 0.8409 0.7527 0.7179; 0.6700 0.6649 0.0036; 0.8518 0.9055 0.9722"}}, "run_times": ["one route's r²SCAN+rVV10 relaxations and elastic bands in our DFT code, with starts and steps from PET-MAD (96 atoms): 2,066 s on 8 vCPUs (Intel Xeon).", "a search for paths with PET-MAD, and its r²SCAN+rVV10 saddles in our DFT code, 2 runs (96 atoms): 5,429 to 12,462 s each on 8 vCPUs (Intel Xeon).", "r²SCAN+rVV10 single points in our DFT code, with a search for lower electronic states and Bader charges (96 atoms): 650 s on 8 vCPUs (Intel Xeon).", "the phases, bands and saddle relaxed again in r²SCAN, in our DFT code, with steps from PET-MAD (96 atoms): 519 s on 8 vCPUs (AMD EPYC).", "r²SCAN single points in our DFT code, with a search for lower electronic states (96 atoms): 117 s on 8 vCPUs (AMD EPYC).", "the phases, bands and saddle relaxed again in PBEsol, in our DFT code, with steps from PET-MAD (96 atoms): 743 s on 8 vCPUs (Intel Xeon).", "PBEsol single points in our DFT code, with a search for lower electronic states (96 atoms): 121 s on 8 vCPUs (Intel Xeon).", "the phases, bands and saddle relaxed again in LDA, in our DFT code, with steps from PET-MAD (96 atoms): 397 s on 8 vCPUs (Intel Xeon).", "LDA single points in our DFT code, with a search for lower electronic states (96 atoms): 192 s on 8 vCPUs (Intel Xeon).", "HSE06 single points in our DFT code, with a search for lower electronic states (96 atoms): 2,131 s on 16 vCPUs (Intel Xeon).", "r²SCAN+rVV10 single points in our DFT code, with a search for lower electronic states and Berry phases (96 atoms): 347 s on 8 vCPUs (Intel Xeon).", "r²SCAN single points in our DFT code, with a search for lower electronic states and Berry phases (96 atoms): 271 s on 8 vCPUs (Intel Xeon).", "PBEsol single points in our DFT code, with a search for lower electronic states and Berry phases (96 atoms): 130 s on 8 vCPUs (Intel Xeon).", "LDA single points in our DFT code, with a search for lower electronic states and Berry phases (96 atoms): 124 s on 8 vCPUs (Intel Xeon)."]}